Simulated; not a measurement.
{"formula": "MnOs2O8", "space_group": "P-1", "property": "relaxed structure and formation energy", "method": {"name": "r²SCAN+rVV10", "program": "dft", "known_error": "On layered crystals in our tests, it missed measured formation enthalpies by 0.08 eV per atom and volumes by 1.9% on average. Its competing phases and elements may have used any of our builds. Put on one zero, their energies agreed within 0.13 meV per atom in nine of ten, but about one magnetic run in fifty ended in another state."}, "notes": ["DFT took every step of the relaxation. No distortion of lower symmetry was looked for, except any that an order of spins or orbitals brings, so the crystal may be unstable against one.", "The values with spin–orbit coupling rest on a further run, with no atom moved and the spins started along c. All the others leave it out.", "The hull is built from a list of measured and predicted phases of these elements, in the same method. Most of those were relaxed by a learned potential and then loosely by DFT, which in a few left the potential's cell as it was.", "In our tests the cohesive energies of 22 transition metals missed by 0.4 eV per atom on average, and a compound carries its elements' errors in proportion.", "A label such as O1 counts that element's sites, in the structure's order.", "The crystal's structure is within 0.1 Å of space group C2/m.", "Its gap is called direct or indirect in the zone of the magnetic cell, which is twice as large as the crystal's primitive cell and folds its bands.", "Without a U, the gap in r²SCAN+rVV10 of a compound with moments on an open d shell can be several times too narrow.", "r²SCAN+rVV10 can choose the wrong magnetic order, or give one to a crystal that really has none."], "caution": "Some of these results are doubtful; see the notes after them.", "values": {"formation_energy_eV_per_atom": -1.206, "energy_above_hull_meV_per_atom": 147, "cohesive_energy_eV_per_atom": 5.16, "band_gap_eV": 0.13, "gap_is_direct": true, "least_direct_gap_eV": 0.13, "density_g_per_cm3": 6.72, "volume_Å3_per_atom": 12.66, "magnetic_order": "antiferromagnetic", "kind_of_order_is_decided_in_this_method": false, "net_moment_μB_per_formula_unit": 0.0, "formation_energy_with_spin_orbit_eV_per_atom": -1.207, "band_gap_with_spin_orbit_eV": 0.16, "dimensions_of_bonding": 3, "is_polar": false, "nearest_neighbours_Å": {"Os–O": 1.74, "Mn–O": 1.98}, "neighbours": {"Mn": "6 O (2 at 1.98, 2 at 2.02 and 2 at 2.03 Å) [MnO₆ octahedron]", "Os": "5 O (4 at 1.74 to 1.81 and 1 at 2.11 Å) [OsO₅ trigonal bipyramid]", "O1": "1 Os at 1.74 Å and 1 Mn at 2.02 Å (Os–O–Mn 154°)", "O2": "1 Os at 1.74 Å and 1 Mn at 2.03 Å (Os–O–Mn 151°)", "O3": "1 Os at 1.80 Å and 1 Mn at 1.98 Å (Os–O–Mn 128°)", "O4": "2 Os at 1.81 and 2.11 Å (105° apart)"}, "shortest_distances_of_other_pairs_Å": {"Os–Os": 3.12, "Mn–Os": 3.4}, "lowest_mixture_of_other_formulas": [{"formula": "Os2O5", "space_group": "C2/c", "share_of_atoms": 0.424, "formation_energy_eV_per_atom": -1.124, "structure_is_from": "OQMD"}, {"formula": "OsO4", "space_group": "C2/c", "share_of_atoms": 0.303, "formation_energy_eV_per_atom": -1.022, "structure_is_from": "the Materials Project"}, {"formula": "MnO2", "space_group": "P4_2/mnm", "share_of_atoms": 0.273, "formation_energy_eV_per_atom": -2.078, "structure_is_from": "the Materials Project"}], "energy_above_that_mixture_meV_per_atom": 147}, "structure": {"cell": {"a": 5.27, "b": 5.331, "c": 5.371, "alpha": 68.13, "beta": 85, "gamma": 84.95}, "sites": [["Mn", "1a", 0, 0, 0], ["Os", "2i", 0.2958, 0.6433, 0.6379], ["O", "2i", 0.1579, 0.3608, 0.8784], ["O", "2i", 0.1633, 0.8897, 0.3571], ["O", "2i", 0.2978, 0.8443, 0.8433], ["O", "2i", 0.36, 0.4027, 0.3995]], "relaxed_in": "r²SCAN+rVV10", "before_relaxation": {"source": "a calculated one from the Open Quantum Materials Database", "space_group": "P-3", "cell": {"a": 5.758, "c": 5.933}, "sites": [["Mn", "1a", 0, 0, 0], ["Os", "2d", "1/3", "2/3", 0.2986], ["O", "2d", "1/3", "2/3", 0.5923], ["O", "6g", 0.1268, 0.3361, 0.2011]]}}, "notes_on_the_results": {"notes": ["The crystal's relaxation began in space group P-3 with 11 atoms in the primitive cell, and didn't keep that symmetry.", "Through its 6 O, Mn shares corners with 6 Os. Through its 5 O, Os shares an edge with 1 Os, and corners with 3 Mn.", "Started from a learned potential's guess instead, DFT relaxes the crystal into another form, which isn't clearly lower.", "The formation energy is relative to antiferromagnetic δ-Mn (lower in r²SCAN+rVV10 than its usual form), hcp Os and O₂ molecules.", "Another structure of this formula, one built by analogy with a form of MnRe₂O₈, in space group P-3, lies 56 meV per atom above the crystal.", "The magnetic order is undecided, since the states that were compared may fill their orbitals differently.", "The starting structure's symmetry leaves electrons in a partly filled degenerate level, so strains that split it were tried too, and led to this state.", "Spin–orbit coupling changes the gap by at most a third, and on average narrows the direct gaps by under a third of the least one, so the bands are taken not to be inverted by it."]}, "run_times": {"relaxation_and_ground_state": ["The learned potential PET-OMat, first guess at the structure, which DFT may not use (11 atoms): 9 s on 4 vCPUs (AMD EPYC).", "r²SCAN+rVV10 single point, 3 runs (11 atoms, spin-polarised): from 6 s (4×4×4 k-mesh) to 7 s (5×5×5 k-mesh, light settings) on 4 vCPUs (AMD EPYC), summing to 20 s.", "r²SCAN+rVV10 single point, 53 runs (spin-polarised): from 4 s (11 atoms, 192 k-points, light settings) to 74 s (44 atoms, 192 k-points) on 16 vCPUs, summing to 11 min.", "r²SCAN+rVV10 relaxation, 21 runs (spin-polarised): from 8 s (11 atoms, 648 k-points, 2 steps) to 6.7 min (44 atoms, 72 k-points, 31 steps) on 16 vCPUs, summing to 25 min.", "r²SCAN+rVV10 single point with band energies, 4 runs (22 atoms, spin-polarised): from 12 s (50 k-points, bands at 12 k-points) to 43 s (147 k-points, bands at 206 k-points) on 16 vCPUs (AMD EPYC), summing to 85 s.", "r²SCAN+rVV10+SOC single point with band energies, 2 runs (22 atoms, 50 k-points): 39 s (bands at 12 k-points) and 41 s (with a search for the band edges over many further k-points) on 16 vCPUs (AMD EPYC).", "Together these used 10 vCPU-hours."]}}